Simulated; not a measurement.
{"series": "Wurtzites with 4 La on cation sites, in a cell of 48 formula units, as a film at -1% strain", "what_changes": "the host", "about": "These values are gathered from the members' own records, and the series may have further members that aren't given here. A pair of members is compared in the methods that have both. The methods disagree on it if two put it in opposite orders, each by more than any stated margin, and it's otherwise too close to tell if one is within that margin. Signs are counted likewise. A percentage is null where the mean size is within the margin. Agreement between methods doesn't show that they're right.", "quantities": [{"quantity": "the wurtzite phase's gap, in eV", "methods_and_checks": ["DFT, from structures that the learned potential PET-MAD proposed. Each semilocal functional has its own relaxations, and any other method is a single point on those of r²SCAN+rVV10. A film is a bulk cell, strained from its own composition's stress-free wurtzite phase. The gap counts a defect's level. The nearest checks against measurements follow. The HSE06 gap, against AlScN, AlBN, AlYN and ZnMgO films: 12% off on 13 values (mark 10%); the changes are 39% off; 7 of 8 go the right way. This missed our marks."], "members": [{"member": "AlN", "r²SCAN+rVV10": 3.42, "r²SCAN": 3.44, "PBEsol": 2.79, "LDA": 2.92, "HSE06": 4.26}, {"member": "GaN", "r²SCAN+rVV10": 1.91, "r²SCAN": 1.92, "PBEsol": 1.46, "LDA": 1.64, "HSE06": 2.84}, {"member": "Al0.75Sc0.25N", "r²SCAN+rVV10": 2.98, "r²SCAN": 3.01, "PBEsol": 2.6, "LDA": 2.54, "HSE06": 3.82}, {"member": "Al0.67Sc0.33N", "r²SCAN+rVV10": 3.01, "r²SCAN": 3.03, "PBEsol": 2.56, "LDA": 2.59, "HSE06": 3.84}], "agreement": {"margin": 0.03, "all methods": {"on_each_member's_sign": {"agree": 4, "disagree": 0}, "on_each_pair's_order": {"agree": 5, "disagree": 1}}, "r²SCAN against r²SCAN+rVV10": {"on_each_member's_sign": {"agree": 4, "disagree": 0}, "on_each_pair's_order": {"agree": 5, "disagree": 0, "too_close_to_tell": 1}, "mean_difference": 0.02, "mean_absolute_difference_as_percent_of_the_mean_size": 0.7, "mean_absolute_difference_in_changes_between_members_as_percent_of_their_mean_size": 1.3}, "PBEsol against r²SCAN+rVV10": {"on_each_member's_sign": {"agree": 4, "disagree": 0}, "on_each_pair's_order": {"agree": 5, "disagree": 0, "too_close_to_tell": 1}, "mean_difference": -0.477, "mean_absolute_difference_as_percent_of_the_mean_size": 16.9, "mean_absolute_difference_in_changes_between_members_as_percent_of_their_mean_size": 16.4}, "LDA against r²SCAN+rVV10": {"on_each_member's_sign": {"agree": 4, "disagree": 0}, "on_each_pair's_order": {"agree": 5, "disagree": 0, "too_close_to_tell": 1}, "mean_difference": -0.407, "mean_absolute_difference_as_percent_of_the_mean_size": 14.4, "mean_absolute_difference_in_changes_between_members_as_percent_of_their_mean_size": 15.6}, "HSE06 against r²SCAN+rVV10": {"on_each_member's_sign": {"agree": 4, "disagree": 0}, "on_each_pair's_order": {"agree": 5, "disagree": 0, "too_close_to_tell": 1}, "mean_difference": 0.86, "mean_absolute_difference_as_percent_of_the_mean_size": 30.4, "mean_absolute_difference_in_changes_between_members_as_percent_of_their_mean_size": 6.6}}}, {"quantity": "the barrier to uniform reversal by the layered hexagonal structure, in meV per formula unit", "methods_and_checks": ["DFT, from structures that the learned potential PET-MAD proposed. Each semilocal functional has its own relaxations, and any other method is a single point on those of r²SCAN+rVV10. A film is a bulk cell, strained from its own composition's stress-free wurtzite phase. A barrier is its top over the starting state, so it leaves out the larger climb from any lower structure on the way. Barriers have no measured values. The nearest checks against measurements follow, for r²SCAN+rVV10. The steepest slope of a uniform reversal's energy against its polarisation, in stress-free cells, against alloy films' coercive fields: 4.0 times as large on 9 values (mark 50%). This missed our marks. In clamped AlScN it's 6 times. Films switch by nuclei and moving walls. That slope's relative changes, against those of coercive fields: the changes are 39% off; 12 of 14 go the right way. This met our marks."], "members": [{"member": "AlN", "r²SCAN+rVV10": 504.2, "r²SCAN": 497.9, "PBEsol": 473.0, "LDA": 488.3, "HSE06": 498.7}, {"member": "GaN", "r²SCAN+rVV10": 536.1, "r²SCAN": 515.1, "PBEsol": 508.0, "LDA": 536.1, "HSE06": 523.3}, {"member": "Al0.75Sc0.25N", "note": "Its own record lists a doubt. In LDA the band by the layered hexagonal structure settled on another way than in r²SCAN+rVV10, so its top (360.7 meV per formula unit) isn't counted as this route's barrier.", "r²SCAN+rVV10": 409.6, "r²SCAN": 410.3, "PBEsol": 362.3, "HSE06": 402.9}, {"member": "Al0.67Sc0.33N", "r²SCAN+rVV10": 368.4, "r²SCAN": 374.8, "PBEsol": 318.9, "LDA": 318.5, "HSE06": 367.2}], "agreement": {"margin": 2.0, "all methods": {"on_each_member's_sign": {"agree": 4, "disagree": 0}, "on_each_pair's_order": {"agree": 6, "disagree": 0}}, "r²SCAN against r²SCAN+rVV10": {"on_each_member's_sign": {"agree": 4, "disagree": 0}, "on_each_pair's_order": {"agree": 6, "disagree": 0}, "mean_difference": -5.05, "mean_absolute_difference_as_percent_of_the_mean_size": 1.9, "mean_absolute_difference_in_changes_between_members_as_percent_of_their_mean_size": 14.9}, "PBEsol against r²SCAN+rVV10": {"on_each_member's_sign": {"agree": 4, "disagree": 0}, "on_each_pair's_order": {"agree": 6, "disagree": 0}, "mean_difference": -39.0, "mean_absolute_difference_as_percent_of_the_mean_size": 8.6, "mean_absolute_difference_in_changes_between_members_as_percent_of_their_mean_size": 13.4}, "HSE06 against r²SCAN+rVV10": {"on_each_member's_sign": {"agree": 4, "disagree": 0}, "on_each_pair's_order": {"agree": 6, "disagree": 0}, "mean_difference": -6.55, "mean_absolute_difference_as_percent_of_the_mean_size": 1.4, "mean_absolute_difference_in_changes_between_members_as_percent_of_their_mean_size": 6.0}, "LDA against r²SCAN+rVV10": {"on_each_member's_sign": {"agree": 3, "disagree": 0}, "on_each_pair's_order": {"agree": 3, "disagree": 0}, "mean_difference": -21.9, "mean_absolute_difference_as_percent_of_the_mean_size": 4.7, "mean_absolute_difference_in_changes_between_members_as_percent_of_their_mean_size": 29.8}}}, {"quantity": "the barrier on the lowest free path found, in meV per formula unit", "methods_and_checks": ["DFT, from structures that the learned potential PET-MAD proposed. Each semilocal functional has its own relaxations, and any other method is a single point on those of r²SCAN+rVV10. A film is a bulk cell, strained from its own composition's stress-free wurtzite phase. A barrier is its top over the starting state, so it leaves out the larger climb from any lower structure on the way. On a free path the rows of atoms needn't reverse in step, so its barrier depends on the cell's size. The main method is r²SCAN+rVV10. The other methods have only the saddle that is highest in the main one. Barriers have no measured values. The nearest checks against measurements follow, for r²SCAN+rVV10. The steepest slope of a uniform reversal's energy against its polarisation, in stress-free cells, against alloy films' coercive fields: 4.0 times as large on 9 values (mark 50%). This missed our marks. In clamped AlScN it's 6 times. Films switch by nuclei and moving walls. That slope's relative changes, against those of coercive fields: the changes are 39% off; 12 of 14 go the right way. This met our marks."], "members": [{"member": "AlN", "r²SCAN+rVV10": 54.5, "r²SCAN": 49.4, "PBEsol": 57.2, "LDA": 60.0, "HSE06": 50.5}, {"member": "GaN", "r²SCAN+rVV10": 88.3, "r²SCAN": 81.6, "PBEsol": 82.7, "LDA": 89.1, "HSE06": 79.1}, {"member": "Al0.75Sc0.25N", "r²SCAN+rVV10": 61.6, "r²SCAN": 58.7, "PBEsol": 55.8, "LDA": 59.5, "HSE06": 57.4}, {"member": "Al0.67Sc0.33N", "r²SCAN+rVV10": 61.5, "r²SCAN": 57.4, "PBEsol": 59.5, "LDA": 62.9, "HSE06": 56.7}], "agreement": {"margin": 2.0, "all methods": {"on_each_member's_sign": {"agree": 4, "disagree": 0}, "on_each_pair's_order": {"agree": 4, "disagree": 0, "too_close_to_tell": 2}}, "r²SCAN against r²SCAN+rVV10": {"on_each_member's_sign": {"agree": 4, "disagree": 0}, "on_each_pair's_order": {"agree": 5, "disagree": 0, "too_close_to_tell": 1}, "mean_difference": -4.7, "mean_absolute_difference_as_percent_of_the_mean_size": 7.1, "mean_absolute_difference_in_changes_between_members_as_percent_of_their_mean_size": 12.2}, "PBEsol against r²SCAN+rVV10": {"on_each_member's_sign": {"agree": 4, "disagree": 0}, "on_each_pair's_order": {"agree": 4, "disagree": 0, "too_close_to_tell": 2}, "mean_difference": -2.67, "mean_absolute_difference_as_percent_of_the_mean_size": 6.1, "mean_absolute_difference_in_changes_between_members_as_percent_of_their_mean_size": 28.7}, "LDA against r²SCAN+rVV10": {"on_each_member's_sign": {"agree": 4, "disagree": 0}, "on_each_pair's_order": {"agree": 4, "disagree": 0, "too_close_to_tell": 2}, "mean_difference": 1.4, "mean_absolute_difference_as_percent_of_the_mean_size": 3.7, "mean_absolute_difference_in_changes_between_members_as_percent_of_their_mean_size": 23.1}, "HSE06 against r²SCAN+rVV10": {"on_each_member's_sign": {"agree": 4, "disagree": 0}, "on_each_pair's_order": {"agree": 5, "disagree": 0, "too_close_to_tell": 1}, "mean_difference": -5.55, "mean_absolute_difference_as_percent_of_the_mean_size": 8.3, "mean_absolute_difference_in_changes_between_members_as_percent_of_their_mean_size": 16.0}}}, {"quantity": "the polarisation that reverses by the layered hexagonal structure, in μC/cm²", "methods_and_checks": ["DFT, from structures that the learned potential PET-MAD proposed. Each semilocal functional has its own relaxations, and any other method is a single point on those of r²SCAN+rVV10. A film is a bulk cell, strained from its own composition's stress-free wurtzite phase. The nearest checks against measurements follow, for r²SCAN+rVV10. The polarisation, against the remanent one of AlScN, AlBN, AlYN, AlGdN, GaScN and ZnMgO films: 7% off on 15 values (mark 10%); the changes are 37% off; 6 of 6 go the right way. This met our marks."], "members": [{"member": "AlN", "r²SCAN+rVV10": 132.0, "r²SCAN": 131.6, "PBEsol": 131.1, "LDA": 133.3}, {"member": "GaN", "r²SCAN+rVV10": 130.7, "r²SCAN": 129.9, "PBEsol": 130.2, "LDA": 133.0}, {"member": "Al0.75Sc0.25N", "r²SCAN+rVV10": 116.2, "r²SCAN": 116.2, "PBEsol": 114.9, "LDA": 116.2}, {"member": "Al0.67Sc0.33N", "r²SCAN+rVV10": 110.3, "r²SCAN": 110.5, "PBEsol": 108.9, "LDA": 109.9}], "agreement": {"margin": 0.3, "all methods": {"on_each_member's_sign": {"agree": 4, "disagree": 0}, "on_each_pair's_order": {"agree": 5, "disagree": 0, "too_close_to_tell": 1}}, "r²SCAN against r²SCAN+rVV10": {"on_each_member's_sign": {"agree": 4, "disagree": 0}, "on_each_pair's_order": {"agree": 6, "disagree": 0}, "mean_difference": -0.25, "mean_absolute_difference_as_percent_of_the_mean_size": 0.3, "mean_absolute_difference_in_changes_between_members_as_percent_of_their_mean_size": 4.3}, "PBEsol against r²SCAN+rVV10": {"on_each_member's_sign": {"agree": 4, "disagree": 0}, "on_each_pair's_order": {"agree": 6, "disagree": 0}, "mean_difference": -1.02, "mean_absolute_difference_as_percent_of_the_mean_size": 0.8, "mean_absolute_difference_in_changes_between_members_as_percent_of_their_mean_size": 3.9}, "LDA against r²SCAN+rVV10": {"on_each_member's_sign": {"agree": 4, "disagree": 0}, "on_each_pair's_order": {"agree": 5, "disagree": 0, "too_close_to_tell": 1}, "mean_difference": 0.8, "mean_absolute_difference_as_percent_of_the_mean_size": 0.8, "mean_absolute_difference_in_changes_between_members_as_percent_of_their_mean_size": 11.8}}}]}